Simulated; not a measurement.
{"formula": "CsLi3Sn4Br12", "space_group": "Im-3", "property": "orbital make-up of the electronic states", "method": {"name": "r²SCAN+rVV10, with Löwdin's projections of the states", "program": "our DFT code", "known_error": "In our tests on 61 crystals, our DFT code and VASP agreed within 0.05 eV on a centre and 1 point on a share nine times in ten, but another choice of orbitals often changes a share by 10 to 60% of itself, and typically moves a centre by 0.1 eV, or by 0.3 for an early metal's d and 0.7 for a metal's p."}, "notes": ["Our DFT code projects the states on free atoms' orbitals, made orthogonal by Löwdin's method, and our own script averages over energy, so counts and shares are approximate.", "A shell's centre is the mean energy of the middle 80% of its filled states, over all its element's atoms, and its marks are the means around their 10% and 90% points. Its count includes its share of the bonds, so a formally empty shell has one too.", "Energies are from the valence-band top, and states are counted down to −17 eV. A shell may have gaps between its marks, so its centre is a mean and needn't be a level. Weight in a distant band can pull a mark far out, and the centre too.", "The shares of the highest filled and the lowest empty state are means over any states that are degenerate with them. Those within 0.3 eV can differ, since a flatter band nearby can outweigh that state.", "The rest of the states lies in shells that aren't named, such as most elements' outer s, or in no orbital, as between the atoms. Most metals' empty p shells aren't projected on, so their neighbours' counts and shares take in part of that weight.", "The empty d shell of Cs isn't projected on, so the other atoms' shares take in part of that weight.", "These states are calculated without spin–orbit coupling, which would split Br 4p, Cs 5p and Sn 5p.", "The remaining notes are on the crystal's structure and ground state.", "The gap of a halide in r²SCAN+rVV10 is typically 25 to 35% too narrow, by our tests.", "With spin–orbit coupling a gap in r²SCAN+rVV10 is usually too narrow, so it needn't be nearer the real one than the gap without."], "values": {"filled_shells": {"Cs 5p": {"electrons_per_atom": 6.0, "centre_eV": -8.63, "lower_mark_eV": -8.7, "upper_mark_eV": -8.6}, "Sn 5s": {"electrons_per_atom": 1.9, "centre_eV": -5.9, "lower_mark_eV": -8.5, "upper_mark_eV": -1.1}, "Sn 5p": {"electrons_per_atom": 1.5, "centre_eV": null, "lower_mark_eV": null, "upper_mark_eV": -3.1}, "Br 4p": {"electrons_per_atom": 5.5, "centre_eV": -3.27, "lower_mark_eV": -4.8, "upper_mark_eV": -2.0}}, "shares_within_0.3_eV_of_the_valence_band_top_percent": {"Br 4p": 61, "Sn 5s": 35, "Sn 5p": 3, "the rest": 1}, "shares_within_0.3_eV_of_the_conduction_band_bottom_percent": {"Sn 5p": 77, "Br 4p": 9, "the rest": 14}, "shares_of_the_highest_filled_state_percent": {"Br 4p": 63, "Sn 5s": 37, "the rest": 1}, "shares_of_the_lowest_empty_state_percent": {"Sn 5p": 80, "Br 4p": 7, "the rest": 13}}, "structure": {"cell": {"a": 10.847}, "sites": [["Cs", "2a", 0, 0, 0], ["Li", "6b", 0, 0.5, 0.5], ["Sn", "8c", 0.25, 0.25, 0.25], ["Br", "24g", 0, 0.1698, 0.3201]], "relaxed_in": "r²SCAN+rVV10", "starting_structure": "a calculated one from the Alexandria database"}, "ground_state": {"method": "r²SCAN+rVV10", "program": "our DFT code", "energy_above_hull_meV_per_atom": 75, "magnetic_order": "none"}, "notes_on_the_results": {"notes": ["Part of Sn 5p lies far down, among the s bands, which pull its lower mark down to −15.5 eV, and can pull its centre too, which comes out at −5.43 eV, so neither is given as a value.", "The highest energy at which Cs 5p holds most of the states is −8.61 eV, and the next band begins 0.40 eV above that."]}, "run_times": {"this_property": ["Our DFT code, r²SCAN+rVV10 single point with density of states (20 atoms, 4×4×4 k-mesh, 8×8×8 k-mesh for the density of states): 33 s on 16 vCPUs (Intel Xeon)."]}}